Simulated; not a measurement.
{"formula": "LaYFe10", "space_group": "Pmmm", "property": "relaxed structure and formation energy", "method": {"name": "r²SCAN", "program": "dft", "known_error": "On magnetic metals in our tests, it missed measured formation enthalpies by 0.08 eV per atom and volumes by 2% on average. Its competing phases and elements may have used any of our builds. Put on one zero, their energies agreed within 0.13 meV per atom in nine of ten, but about one magnetic run in fifty ended in another state."}, "notes": ["A learned potential took the relaxation's first steps, and DFT finished it. No distortion of lower symmetry was looked for, except any that an order of spins or orbitals brings, so the crystal may be unstable against one.", "The hull is built from a list of measured and predicted phases of these elements, in the same method. Most of those were relaxed by a learned potential and then loosely by DFT, which in a few left the potential's cell as it was.", "In our tests the cohesive energies of 22 transition metals missed by 0.4 eV per atom on average, and a compound carries its elements' errors in proportion.", "The states at the Fermi level are averaged over about 0.1 eV.", "A label such as Fe1 counts that element's sites, in the structure's order.", "Our list of phases has no other structure of this formula, so none was compared.", "r²SCAN puts the magnetic metals Cr, Fe and Co too low in energy beside many of their compounds, so one that has been made can seem unstable, most of all where that element is among its competing phases. In our tests, the formation energies of CoSb, Co₂P, Zr₂Co, HfCo₂, FeGe, FeSi and Cr₃Si lay about 0.1 to 0.2 eV per atom above measured ones, but those of Pt's alloys with Cr or Fe (CrPt₃, FePt, FePt₃ and Fe₃Pt) lay about as far below.", "r²SCAN can give a metal moments that are too large, or that the real one lacks, and can choose the wrong order."], "values": {"formation_energy_eV_per_atom": 0.067, "energy_above_hull_meV_per_atom": 74, "cohesive_energy_eV_per_atom": 4.49, "band_gap_eV": 0.0, "states_at_fermi_level_per_eV_per_atom": 0.77, "unenhanced_sommerfeld_coefficient_mJ_per_K2_per_mol_of_atoms": 1.82, "density_g_per_cm3": 7.04, "volume_Å3_per_atom": 15.45, "magnetic_order": "ferromagnetic", "kind_of_order_is_decided_in_this_method": true, "net_moment_μB_per_formula_unit": 24.62, "dimensions_of_bonding": 3, "is_polar": false, "nearest_neighbours_Å": {"Fe–Fe": 2.45, "Y–Fe": 2.98, "La–Fe": 3.03}, "neighbours": {"La": "18 Fe at 3.03 to 3.33 Å and 2 La at 3.93 Å", "Y": "18 Fe at 2.98 to 3.27 Å", "Fe1": "8 Fe (4 at 2.45 and 4 at 2.56 Å) and 4 Y at 3.27 Å [icosahedron]", "Fe2": "8 Fe (4 at 2.50 and 4 at 2.66 Å) and 4 La at 3.27 Å [icosahedron]", "Fe3": "9 Fe (6 at 2.45 to 2.48 and 3 at 2.95 to 3.01 Å), 2 Y at 3.00 Å and 1 La at 3.05 Å", "Fe4": "9 Fe (6 at 2.47 to 2.50 and 3 at 3.01 to 3.09 Å), 1 Y at 2.98 Å and 2 La at 3.03 Å", "Fe5": "8 Fe at 2.47 to 2.66 Å, 2 Y at 3.21 Å and 2 La at 3.33 Å [icosahedron]"}, "shortest_distances_of_other_pairs_Å": {"Y–Y": 3.93}, "lowest_mixture_of_other_formulas": [{"formula": "Fe", "share_of_atoms": 0.514}, {"formula": "Y6Fe23", "space_group": "Fm-3m", "share_of_atoms": 0.403, "formation_energy_eV_per_atom": -0.017, "structure_is_from": "the Materials Project"}, {"formula": "La", "share_of_atoms": 0.083}], "energy_above_that_mixture_meV_per_atom": 74}, "structure": {"cell": {"a": 3.928, "b": 5.221, "c": 9.043}, "sites": [["La", "1a", 0, 0, 0], ["Y", "1g", 0, 0.5, 0.5], ["Fe", "1d", 0.5, 0, 0.5], ["Fe", "1f", 0.5, 0.5, 0], ["Fe", "2q", 0, 0, 0.3372], ["Fe", "2r", 0, 0.5, 0.171], ["Fe", "4v", 0.5, 0.2547, 0.2584]], "relaxed_in": "r²SCAN", "before_relaxation": {"source": "a guess, made by putting other elements into a known structure and scaling its cell", "space_group": "Pmmm", "cell": {"a": 3.901, "b": 4.99, "c": 9.044}, "sites": [["La", "1a", 0, 0, 0], ["Y", "1g", 0, 0.5, 0.5], ["Fe", "1d", 0.5, 0, 0.5], ["Fe", "1f", 0.5, 0.5, 0], ["Fe", "2q", 0, 0, 0.3448], ["Fe", "2r", 0, 0.5, 0.1731], ["Fe", "4v", 0.5, 0.2567, 0.2596]]}}, "notes_on_the_results": {"notes": ["The formation energy is relative to double hcp La, hcp Y (ferromagnetic in r²SCAN, unlike the real metal; the moments lower that metal by about 40 meV per Y atom) and ferromagnetic bcc Fe."]}, "run_times": {"relaxation_and_ground_state": ["The learned potential PET-OMat, first guess at the structure, which DFT may not use (12 atoms): 13 s on 4 vCPUs (AMD EPYC).", "r²SCAN single point (12 atoms, 60 k-points, spin-polarised): 65 s on 4 vCPUs (Intel Xeon).", "r²SCAN single point, 2 runs (12 atoms, 252 k-points, spin-polarised, light settings): 30 to 42 s each on 16 vCPUs.", "r²SCAN relaxation, 4 runs (spin-polarised): from 20 s (12 atoms, 210 k-points, 7 steps) to 63 s (24 atoms, 96 k-points, 7 steps) on 16 vCPUs, summing to 2.5 min.", "r²SCAN single point (12 atoms, 252 k-points, light settings): 19 s on 4 vCPUs (Intel Xeon).", "r²SCAN single point, 37 runs (spin-polarised): from 6 s (12 atoms, 252 k-points, light settings) to 64 s (24 atoms, 144 k-points, light settings) on 16 vCPUs, summing to 14 min.", "r²SCAN single point with band energies (12 atoms, 504 k-points, bands at 225 k-points, spin-polarised): 40 s on 16 vCPUs (AMD EPYC).", "Together these used 5.1 vCPU-hours."]}}